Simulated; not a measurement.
{"formula": "Ag3SbO4", "space_group": "P4_122", "property": "refractive index and optical absorption", "method": {"name": "r²SCAN by independent particles, moved to HSE06's gap, without excitons, local fields, phonons or spin–orbit coupling", "program": "dft", "known_error": "In our tests on 54 crystals with direct gaps over 1.2 eV, it missed the refractive index measured below the gap by 3% on average, while Abbe numbers were about a quarter too high, and absorption near the edge was often only half the measured."}, "notes": ["The onsets share the error of HSE06's gap. In our tests on 80 compounds of Cu or Ag, HSE06 missed the measured gap by 0.35 eV on average, and was usually too narrow.", "The remaining notes are on the crystal's structure and ground state.", "r²SCAN puts Cu's and Ag's filled d levels too high, so such a compound's gap is typically 0.8 to 1.5 eV too narrow, and can close."], "caution": "Some of these results are doubtful; see the notes after them.", "structure": {"cell": {"a": 7.15, "c": 8.735}, "sites": [["Ag", "4a", 0, 0.1804, 0], ["Ag", "4a", 0, 0.7374, 0], ["Ag", "4b", 0.5, 0.7992, 0], ["Sb", "4b", 0.5, 0.2791, 0], ["O", "8d", 0.0866, 0.3047, 0.7337], ["O", "8d", 0.3042, 0.4842, 0.9799]], "relaxed_in": "r²SCAN", "starting_structure": "a calculated one from the Materials Project"}, "values": {"refractive_index_at_long_wavelengths": 2.32, "electronic_permittivity": 5.38, "refractive_index_at_589_nm": 2.59, "refractive_index_at_589_nm_by_polarisation": {"across c": 2.55, "along c": 2.68}, "birefringence_at_long_wavelengths": 0.011, "birefringence_at_589_nm": 0.123, "abbe_number": null, "onset_of_direct_absorption_at_1_per_μm_eV": 1.58, "onset_above_band_gap_eV": 0.51, "onset_of_direct_absorption_at_10_per_μm_eV": 2.75, "direct_absorption_at_589_nm_per_μm": 4.7, "efficiency_of_an_ideal_solar_cell_0.5_μm_thick_by_direct_absorption_percent": 18.3}, "ground_state": {"method": "r²SCAN", "program": "dft", "energy_above_hull_meV_per_atom": 6, "magnetic_order": "none"}, "notes_on_the_results": {"notes": ["Every transition is moved up by 0.84 eV, which makes the least direct gap 1.45 eV, as in HSE06. The band gap in HSE06 is 1.07 eV, and without phonons nothing is absorbed between the two.", "The transition across r²SCAN's least direct gap, at Γ, is weak: its Kane energy 2|p|²/m is 0.06 eV, as a mean over polarisations (0.09 across c and 0.00 along c). That is summed over the 3 transitions within about 0.03 eV of the lowest. No transition at that point up to 3.0 eV higher has a mean Kane energy of 1 eV.", "Some polarisation reaches 1 per μm at 1.51 eV, and at 1.93 eV all of them do, a spread of 0.42 eV. By axis, it is first reached at 1.51 eV across c and 1.93 eV along c.", "Up to 8 eV, the mean ε₂, smoothed, has a peak of 3.8 at 7.2 eV.", "Light of 589 nm lies above the direct gap, so the index there is the real part of a complex one, which we haven't tested and which can change fast with the wavelength. The mean index doesn't rise from 656 nm to 486, where it is 2.53 and 2.49, so it has no Abbe number.", "Sunlight (AM1.5G) offers 44.9 mA/cm² above the band gap of 1.07 eV, of which a film 500 nm thick on a mirror, with no reflection at its front, absorbs 26.1 by direct transitions. With only the radiative loss of a perfect absorber with that gap, a film's efficiency would be 18.3%. With so indirect a gap a real film also absorbs with a phonon's help, as silicon does, and could be far more efficient. That is as uncertain as the absorption near the edge.", "The shift exceeds the gap that it corrects, so the strength of the absorption near the edge is uncertain. If p, d or f levels of Sb form a band edge, spin–orbit coupling mixes them, which can brighten a weak or forbidden transition, though not one that parity forbids, and can shrink the spread between polarisations."]}, "run_times": {"this_property": ["HSE06 single point (32 atoms, 32 k-points): 69 s on 16 vCPUs (AMD EPYC).", "r²SCAN single point with independent-particle optics, 2 runs (32 atoms, 72 k-points): 69 s (1 k-point for the optics, 41 empty bands) and 35 min (96 empty bands) on 4 vCPUs (AMD EPYC).", "Together these used 2.7 vCPU-hours."]}}